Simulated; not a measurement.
{"formula": "YBiO4", "space_group": "C2/c", "property": "large polarons", "method": {"name": "r²SCAN, by Fröhlich's model and Feynman's solution of it, from the band masses, the Born charges and the vibrations at Γ", "program": "dft", "known_error": "In our tests on six simple semiconductors and halides, the electrons' coupling lay within 20% of the value that follows from measurements in five (listed by Devreese, arXiv:cond-mat/0004497) and was half of it in CuCl (whose measured phonon we took from memory), and holes, edges of d or f bands and compounds of Pb, Bi or Po weren't tested."}, "notes": ["Spin–orbit coupling is left out. Where the edge is made of the p, d or f levels of Bi, it can change a mass severalfold, and the other values change with the mass.", "Masses are in electron masses, at the polar phonons' energy from each band edge, and α is the Fröhlich coupling. The model leaves out short-range forces, which can trap a carrier whatever its α.", "Here k is in the reciprocal vectors of the cell that is given.", "The remaining notes are on the crystal's structure and ground state.", "The gap in r²SCAN is typically 20 to 30% too narrow, by our tests."], "caution": "Some of these results are doubtful; see the notes after them.", "values": {"electron_frohlich_coupling": 1.33, "electron_polaron_binding_meV": 74, "electron_polaron_mass_m_e": 0.47, "hole_frohlich_coupling": 4.01, "hole_polaron_binding_meV": 233, "hole_polaron_mass_m_e": 8.8, "mean_longitudinal_polar_phonon_meV": 55}, "structure": {"cell": {"a": 7.219, "b": 11.115, "c": 5.237, "beta": 131.11}, "sites": [["Y", "4e", 0, 0.1352, 0.25], ["Bi", "4e", 0, 0.6035, 0.25], ["O", "8f", 0.1757, 0.2823, 0.6693], ["O", "8f", 0.2467, 0.472, 0.2342]], "relaxed_in": "r²SCAN", "starting_structure": "a calculated one from the Open Quantum Materials Database"}, "ground_state": {"method": "r²SCAN", "program": "dft", "energy_above_hull_meV_per_atom": 0, "magnetic_order": "none"}, "notes_on_the_results": {"notes": ["ε∞ is 5.34 and ε₀ is 19.1, and 1/ε∞ − 1/ε₀, as a mean over directions, is 0.134. The longitudinal polar modes that screen most lie between 29 and 80 meV.", "Electrons, at Γ: the conductivity mass is 0.37, and α uses ⟨√m⟩² = 0.37. Summed over the polar modes, α is 1.33, and with a mean phonon of 55 meV the length √(ħ/2mω) is 13.6 Å. The polaron is bound by 73.9 meV, and its mass is 0.47.", "Holes, at the zone-boundary point k = (0, 1, 0): the conductivity mass is 3.4, and α uses ⟨√m⟩² = 3.4. Summed over the polar modes, α is 4.01, and with a mean phonon of 55 meV the length √(ħ/2mω) is 4.5 Å. The polaron is bound by 233 meV, and its mass is 8.8. So heavy a carrier, with so short a length, may really be a small polaron, which this model doesn't describe.", "With so narrow a calculated gap, ε∞ and a light band's mass can be far off, and the polarons' values with them."]}, "run_times": {"this_property": ["r²SCAN DFPT Γ-point phonons, permittivity and Born charges with their ground state (12 atoms, 144 k-points, 288-point k-mesh for the field's response in a reduced basis): 3.6 min on 16 vCPUs (AMD EPYC).", "r²SCAN single point with band energies, 2 runs (12 atoms, 60 k-points, bands at 105 k-points): 3 s each on 16 vCPUs (AMD EPYC).", "Together these used 59 vCPU-minutes."]}}